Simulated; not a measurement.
{"formula": "Ni2FeS4", "space_group": "Fd-3m", "property": "Bader charges", "method": {"name": "r²SCAN, with Bader's analysis of the density", "program": "our DFT code", "known_error": "In our tests on over 100 crystals, our DFT code's and VASP's mean charges of an element differed by 0.01 e in the median, and by about 0.3 e at most, in perchlorates, where our DFT code's match a calculation with all the electrons."}, "notes": ["A Bader charge is not an oxidation state: in a salt it's usually smaller, and in an alloy it also counts how the atoms share the space.", "Our own script averages the atoms' charges, and gives any maximum of the density on a bond between two like atoms of a non-metal or metalloid to those atoms.", "Electrons between the atoms, as in an electride, count as an atom's unless the density has a maximum there.", "The remaining notes are on the crystal's structure and ground state.", "Without a U, r²SCAN can turn an insulating sulfide or selenide with moments into a metal, as r²SCAN did GaV₄S₈ in our tests, though most such metals had no gap in HSE06 either.", "r²SCAN can give a metal moments that are too large, or that the real one lacks, and can choose the wrong order."], "structure": {"origin_choice": 2, "cell": {"a": 9.639}, "sites": [["Ni", "16c", 0, 0, 0], ["Fe", "8b", 0.375, 0.375, 0.375], ["S", "32e", 0.2408, 0.2408, 0.2408]], "relaxed_in": "r²SCAN", "starting_structure": "a calculated one from the Alexandria database"}, "values": {"mean_charges_e": {"Ni": 0.8, "Fe": 1.1, "S": -0.67}, "mean_basin_volumes_Å3": {"Ni": 9.6, "Fe": 12.2, "S": 20.1}}, "ground_state": {"method": "r²SCAN", "program": "our DFT code", "energy_above_hull_meV_per_atom": 0, "magnetic_order": "ferrimagnetic"}, "run_times": {"this_property": ["Our DFT code, r²SCAN single point with Bader charges (14 atoms, 432 k-points, spin-polarised): 56 s on 4 vCPUs (AMD EPYC)."]}}